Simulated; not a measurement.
{"title": "Co-reactant's ligand exchange, on α-cristobalite SiO₂(101) with 4.9 single silanols per nm²: first ZrCp(NMe₂)₃ binds at O–H and loses NMe₂ as HNMe₂; and in this step NH₃ replaces the grafted group's NMe₂ with NH₂, releasing HNMe₂", "sort": "co-reactant's ligand exchange", "process": "Steps of this sort occur in a co-reactant's half-cycle of atomic layer deposition. These molecules and this surface are one of many combinations that were calculated for comparison, and need not be a working process.", "equation": "O–Zr(C₅H₅)(NMe₂)₂* + NH₃ → O–Zr(C₅H₅)(NH₂)(NMe₂)* + HNMe₂", "notation": "A star marks what is bound to the surface. The atoms before a grafted atom count the surface's hydrogens that its ligands have taken, and it may be bonded to more. Cp is cyclopentadienyl and NMe₂ is dimethylamido.", "surface": "α-cristobalite SiO₂(101) with 4.9 single silanols per nm², carrying the product of O–H* + ZrCp(NMe₂)₃ → O–Zr(C₅H₅)(NMe₂)₂* + HNMe₂. Its Zr atom is bonded to one O of the face's own", "molecules": ["ZrCp(NMe₂)₃, (cyclopentadienyl)tris(dimethylamido)zirconium", "NH₃, ammonia", "HNMe₂, dimethylamine"], "series": [{"series": "on several surfaces: first ZrCp(NMe₂)₃ binds at X–H and loses NMe₂ as HNMe₂; and in this step NH₃ replaces the grafted group's NMe₂ with NH₂, releasing HNMe₂", "what_changes": "the surface", "here": "α-cristobalite SiO₂(101) with 4.9 single silanols per nm²"}, {"series": "on α-cristobalite SiO₂(101) with 4.9 single silanols per nm²: first M(C₅H₅)(NMe₂)₃ binds at O–H and loses NMe₂ as HNMe₂; and in this step NH₃ replaces the grafted group's NMe₂ with NH₂, releasing HNMe₂", "what_changes": "the central atom M", "here": "Zr"}, {"series": "on α-cristobalite SiO₂(101) with 4.9 single silanols per nm²: first a precursor of Zr binds at O–H and loses NMe₂ as HNMe₂; and in this step NH₃ replaces the grafted group's NMe₂ with NH₂, releasing HNMe₂", "what_changes": "the rest of the precursor", "here": "ZrCp(NMe₂)₃"}, {"series": "on α-cristobalite SiO₂(101) with 4.9 single silanols per nm²: first ZrCp(NMe₂)₃ binds at O–H and loses NMe₂ as HNMe₂; and in this step NH₃ replaces the grafted group's L with NH₂, releasing HL", "what_changes": "which ligand L reacts", "here": "NMe₂"}, {"series": "on α-cristobalite SiO₂(101) with 4.9 single silanols per nm²: first ZrCp(NMe₂)₃ binds at O–H and loses NMe₂ as HNMe₂; and in this step HY replaces the grafted group's NMe₂ with Y, releasing HNMe₂", "what_changes": "the molecule HY", "here": "NH₃"}], "method": {"slab": "The slab was cut from the bulk crystal, with two sheets of tetrahedra. Its lowest layers are held at the bulk's places, and their cut bonds are capped with H. Its top was annealed with the learned potential PET-MAD-S 1.6, and r²SCAN+rVV10 then chose among several forms. The cell has r²SCAN+rVV10's own lattice constants. For this record DFT relaxed all but the 40 held atoms of the slab's 140 (ZrSi₃₂C₉H₃₂N₂O₆₄), in a periodic cell of 12.86 by 12.86 Å at 99° (1.63 nm²) that is 25 Å high.", "dft": "Plane-wave PAW DFT in our DFT code, with a cutoff of 540 eV (around which the plane waves fade out), the Γ point alone, Gaussian smearing of 0.01 eV and a dipole correction. Each gas is one molecule in a box, at the same cutoff. Structures were converged on r²SCAN+rVV10's own forces, to 0.03 eV/Å unless a doubt says otherwise, by our optimiser, in which a learned potential only chooses the next point. Each energy is then a single point with a search for lower electronic states, magnetic ones included. The values in HSE06-D3(BJ), rev-vdW-DF2, RPBE and ωB97M-V are such single points on r²SCAN+rVV10's structures, and not those methods' own minima or saddles. RPBE has no dispersion term, so can put a state that dispersion binds, as it does a large adsorbed molecule, far too high.", "search": "Paths were searched with the potential PET-MAD (PET-MAD-S 1.6, learned from r²SCAN without spin), with D3(BJ) added. From 6 choices of reacting atoms it relaxed 224 poses with the bonds half made, tried to climb from 38 of them to saddles, and drove the bonds from 20 other starts, and found 18 paths, repeats included. The choices were of these sorts: at the grafted Zr, with the molecule's hydrogen going straight to the NMe₂; at the grafted Zr, with the molecule's proton passed on by an OH bonded to one Si. A second learned potential made 149 further searches for saddles and relaxed 200 poses of the adsorbed gas. The path that is given began as the second potential's proposal. 6 of the lowest paths were then tried in DFT. The record gives one that runs downhill from the gas if there is one, and otherwise the lowest, preferring those without side reactions. Each saddle has a negative curvature in DFT, and was followed down on both sides. A lower path, or another reaction altogether, may exist. Any barrier between the gas and the path's start wasn't searched for in DFT.", "zero_point_terms": "They are harmonic, from the vibrations of 20 atoms at and around the reacting bonds, with all the others held. Each is for r²SCAN+rVV10's own states, and needn't suit a method whose value is between others.", "warnings": "The optimiser's points go through the program's interface for dynamics, which can warn of a trajectory's energy whenever the search jumps to an unrelated structure. A real change of electronic state at a given structure shows against its single point, and is then listed as a doubt."}, "known_errors": ["This sort of step missed our check against measurements. Against 4 measured apparent activation energies, of silanes with silica's OH and of water with Al–CH₃, with zero-point terms added, r²SCAN+rVV10 was off by 0.27 eV on average (31% of their mean size), and too low in 2. On the same structures the error was 0.26 eV (30%) in HSE06-D3(BJ), 0.28 eV (33%) in rev-vdW-DF2, 0.48 eV (56%) in RPBE. Of 5 differences over 0.3 eV between those cases, r²SCAN+rVV10 had the right sign in 3, and was off by 0.45 eV (55%) on average. One reference was measured in supercritical CO₂, and one is our slope through two measured rates. No barrier of a metal precursor, or on a nitride, was checked. As a rough test of energies, one molecule's ligand exchanges in r²SCAN+rVV10 released this share of a whole cycle's measured heat, which includes the film's condensation: 72% for Al₂O₃.", "In 97 random steps of this kind, searched with one potential, a second search with twice the tries found a path more than 0.1 eV lower, or one with no barrier, in 16, where barriers averaged 0.9 eV. Three slower ones hadn't ended, and neither search can find a mechanism that wasn't among its routes.", "On our structures, mostly of non-metals, VASP's single points repeated 133 of r²SCAN+rVV10's barriers to 0.008 eV on average (1% of their mean size), and 159 reaction energies to 0.012 eV (1%). A finer k-mesh moved such values by under 0.01 eV on average (under 1%), and by 0.17 eV at most.", "Energies are electronic ones, extrapolated to no smearing, with no zero-point, thermal or entropy terms and no spin–orbit coupling. They hold for this slab and coverage, and the slab's size wasn't varied for this case."], "doubts": ["Some of these results are doubtful; see the notes after them."], "reacting_bonds": {"site_and_mechanism": "at the grafted Zr, with the molecule's proton passed on by an OH bonded to one Si", "bonds_to_form": ["Zr112–N141", "H142–O100", "H104–N133"], "bonds_to_break": ["N141–H142", "O100–H104"], "bonds_free_to_break_or_stay": ["Zr112–N133"]}, "outcome": "Three saddles were found on the path. The path's largest rise is from intermediate 1 to the products apart.", "values": [{"quantity": "barrier, with further reactions", "definition": "The energy of saddle 3 less that of intermediate 1. It's the path's largest rise from a minimum to a later saddle. It isn't that of the equation as written, since other bonds have changed too (in intermediate 1, H109–N124 formed, and Zr112–N124 parted).", "eV": {"r²SCAN+rVV10": 1.26, "HSE06-D3(BJ)": 1.38, "rev-vdW-DF2": 1.25, "RPBE": 1.58, "ωB97M-V": 1.41}, "agreement": "The slab's 4 methods with dispersion span 0.16 eV, or 13% of r²SCAN+rVV10's value.", "zero_point_term_to_add_eV": {"r²SCAN+rVV10": -0.08}}, {"quantity": "saddle's energy from the gas", "definition": "The energy of saddle 3 less that of the reactants apart. It's negative where the saddle lies below the gas's level.", "eV": {"r²SCAN+rVV10": -0.16, "HSE06-D3(BJ)": -0.01, "rev-vdW-DF2": -0.04, "RPBE": 0.82, "ωB97M-V": -0.09}, "agreement": "The slab's 4 methods with dispersion agree on the sign, and span 0.15 eV, or 94% of r²SCAN+rVV10's value. RPBE, without dispersion, has the opposite sign to r²SCAN+rVV10.", "zero_point_term_to_add_eV": {"r²SCAN+rVV10": 0.11}}, {"quantity": "reverse barrier, with further reactions", "definition": "The energy of saddle 1 less that of intermediate 1. It's the largest such rise on the way back from the path's end. In HSE06-D3(BJ), RPBE and ωB97M-V, another of the path's saddles or minima gives a larger value, which is the one given. It isn't that of the equation as written, since other bonds have changed too (in saddle 1, H109–N124 formed, and Zr112–N124 parted; in intermediate 1, H109–N124 formed, and Zr112–N124 parted).", "eV": {"r²SCAN+rVV10": 0.31, "HSE06-D3(BJ)": 0.34, "rev-vdW-DF2": 0.29, "RPBE": 0.36, "ωB97M-V": 0.41}, "agreement": "The slab's 4 methods with dispersion span 0.12 eV, or 39% of r²SCAN+rVV10's value.", "zero_point_term_to_add_eV": {"r²SCAN+rVV10": -0.06}}, {"quantity": "largest rise, with further reactions", "definition": "Each method's own largest rise from one state to a later one, between the reactants and the products, among the states that it calculated. In r²SCAN+rVV10 it's from intermediate 1 to the products apart. It isn't that of the equation as written, since other bonds have changed too (in intermediate 1, H109–N124 formed, and Zr112–N124 parted).", "eV": {"r²SCAN+rVV10": 1.65, "HSE06-D3(BJ)": 1.57, "rev-vdW-DF2": 1.53, "RPBE": 1.58, "ωB97M-V": 1.69}, "agreement": "The slab's 4 methods with dispersion span 0.16 eV, or 10% of r²SCAN+rVV10's value.", "zero_point_term_to_add_eV": {"r²SCAN+rVV10": -0.15}}, {"quantity": "adsorption energy", "definition": "The energy of the adsorbed complex less that of the reactants apart. It's negative where the gas binds, before it reacts. Only places near the reacting sites were searched.", "eV": {"r²SCAN+rVV10": -0.7, "HSE06-D3(BJ)": -0.71, "rev-vdW-DF2": -0.68, "RPBE": -0.38, "ωB97M-V": -0.63}, "agreement": "The slab's 4 methods with dispersion agree on the sign, and span 0.08 eV, or 11% of r²SCAN+rVV10's value. RPBE, without dispersion, has the same sign as r²SCAN+rVV10.", "zero_point_term_to_add_eV": {"r²SCAN+rVV10": 0.1}}, {"quantity": "reaction energy", "definition": "The energy of the products apart less that of the reactants apart. It's negative where the step releases energy. The surface after was relaxed from this path's end, and may not be in its lowest form.", "eV": {"r²SCAN+rVV10": 0.23, "HSE06-D3(BJ)": 0.18, "rev-vdW-DF2": 0.24, "RPBE": -0.13, "ωB97M-V": 0.19}, "agreement": "The slab's 4 methods with dispersion agree on the sign, and span 0.06 eV, or 26% of r²SCAN+rVV10's value. RPBE, without dispersion, has the opposite sign to r²SCAN+rVV10.", "zero_point_term_to_add_eV": {"r²SCAN+rVV10": 0.04}}, {"quantity": "reaction energy to the lowest product found", "definition": "The same equation's energy, to the lowest product of a separate search over sites and conformers, which a learned potential proposed and DFT relaxed. No path to that product was calculated. This case's series take this value. Its route or site, before it relaxed: at the grafted Zr, with the molecule's proton passed on by an OH bonded to one Si. In it O106 is bonded to H142 and Si82; N141 is bonded to H143, H144 and Zr112; H142 is bonded to O106.", "eV": {"r²SCAN+rVV10": 0.12, "HSE06-D3(BJ)": 0.08, "rev-vdW-DF2": 0.13, "RPBE": -0.27, "ωB97M-V": 0.09}, "agreement": "The slab's 4 methods with dispersion agree on the sign, and span 0.05 eV, or 42% of r²SCAN+rVV10's value. RPBE, without dispersion, has the opposite sign to r²SCAN+rVV10."}, {"quantity": "reaction energy before anything leaves", "definition": "The energy of the path's end less that of the reactants apart.", "eV": {"r²SCAN+rVV10": -0.46, "HSE06-D3(BJ)": -0.35, "rev-vdW-DF2": -0.31, "RPBE": 0.45, "ωB97M-V": -0.5}, "agreement": "The slab's 4 methods with dispersion agree on the sign, and span 0.19 eV, or 41% of r²SCAN+rVV10's value. RPBE, without dispersion, has the opposite sign to r²SCAN+rVV10.", "zero_point_term_to_add_eV": {"r²SCAN+rVV10": 0.13}}, {"quantity": "desorption energy of what leaves", "definition": "The energy of the products apart less that of the path's end. It includes the surface's relaxation afterwards, and no barrier to it was searched for.", "eV": {"r²SCAN+rVV10": 0.68, "HSE06-D3(BJ)": 0.53, "rev-vdW-DF2": 0.54, "RPBE": -0.58, "ωB97M-V": 0.69}, "agreement": "The slab's 4 methods with dispersion agree on the sign, and span 0.16 eV, or 24% of r²SCAN+rVV10's value. RPBE, without dispersion, has the opposite sign to r²SCAN+rVV10.", "zero_point_term_to_add_eV": {"r²SCAN+rVV10": -0.09}}], "rate_constants": {"about": "log₁₀ of rates in s⁻¹ over one saddle at one site, by harmonic transition-state theory. Each takes its method's energies, and r²SCAN+rVV10's quantum vibrations of the atoms that the zero-point terms cover, with those under 50 cm⁻¹ raised to that. The spread is that of the methods with dispersion. It isn't the whole error, since tunnelling, other paths, anharmonic motion and the other atoms' entropy are left out. None is given where a barrier is too low for the theory, or from a molecule that the method binds by under 3kT. They haven't been checked against measurements, and aren't rates of growth or etching.", "tables": [{"of": "From the gas over saddle 3. It's for a free site and an ideal gas at 1 Torr, and holds while adsorbed molecules mostly desorb again. None is given where they would mostly fill the site. The products lie above this saddle, so the whole step can be far slower.", "rates": [{"celsius": 300, "log10_per_second": {"r²SCAN+rVV10": 1.9, "HSE06-D3(BJ)": 0.6, "rev-vdW-DF2": 0.9, "RPBE": -6.7, "ωB97M-V": null}}, {"celsius": 400, "log10_per_second": {"r²SCAN+rVV10": 1.8, "HSE06-D3(BJ)": 0.7, "rev-vdW-DF2": 0.9, "RPBE": -5.5, "ωB97M-V": 1.3}, "spread_in_decades": 1.1}]}]}, "notes": ["Where two minima follow each other on the path, the saddle between them wasn't located. They can differ in conformation or in bonding."], "states": {"about": "All of these are r²SCAN+rVV10's, unless a key names another method. An atom's number is its place in the cell, and a bonded neighbour is any atom within about 1.3 times the sum of the covalent radii, which at a saddle can be a mere contact. Energies count from the surface before the step, with any arriving gas far away. An imaginary wavenumber is from DFT's curvature along a direction that the optimiser's model gave, so its size is a lower limit. Stiff vibrations are the harmonic ones above 1300 cm⁻¹, of the atoms around the reacting bonds alone. A slab's gap and edges are those of the whole thin slab at its k-points, surface states and underside included, so they aren't the material's own. Where a molecule has no bound empty level, its LUMO is a state of its box. The dipole is the whole cell's, and is positive where its positive end is on top.", "in_order": [{"state": "the surface before the step", "is": "a minimum", "lengths_Å": {"H104–N133": 4.25, "O100–H104": 0.98, "Zr112–N133": 2.02}, "bonded_neighbours_Å": {"O100": "H104 0.98, Si76 1.63", "H104": "O100 0.98", "Zr112": "O98 2.00, N133 2.02, N124 2.13, C114 2.51, C113 2.51, C115 2.53, C117 2.54, C116 2.55, C132 2.77", "N133": "C134 1.44, C132 1.45, Zr112 2.02"}, "bader_charges_e": {"O100": -1.47, "H104": 0.63, "Zr112": 2.36, "N133": -1.24}, "gap_eV": {"r²SCAN+rVV10": 4.06, "HSE06-D3(BJ)": 4.98}, "band_edges_from_the_vacuum_eV": {"r²SCAN+rVV10": {"highest_filled": -5.36, "lowest_empty": -1.3}, "HSE06-D3(BJ)": {"highest_filled": -5.95, "lowest_empty": -0.97}}, "dipole_e_Å": 0.51}, {"state": "the arriving gas", "is": "a molecule of NH₃", "lengths_Å": {"N141–H142": 1.01}, "stiff_vibrations_per_cm": [1670, 1671, 3475, 3592, 3594], "bonded_neighbours_Å": {"N141": "H144 1.01, H142 1.01, H143 1.01", "H142": "N141 1.01"}, "bader_charges_e": {"N141": -1.05, "H142": 0.35}, "homo_lumo_gap_eV": {"r²SCAN+rVV10": 6.23, "HSE06-D3(BJ)": 6.76}}, {"state": "the adsorbed complex", "is": "a minimum off the path, the lowest that was found with the gas whole, which may lie at another site", "energy_eV": -0.7, "lengths_Å": {"N141–H142": 1.01, "N141–H111": 1.6, "H144–O106": 2.03}, "bonded_neighbours_Å": {"O106": "H109 1.00, Si82 1.60", "H111": "O108 1.03", "N141": "H143 1.01, H142 1.01, H144 1.02", "H142": "N141 1.01", "H144": "N141 1.02"}, "bader_charges_e": {"O106": -1.51, "H111": 0.64, "N141": -1.11, "H142": 0.38, "H144": 0.44, "sum over the atoms from the gas": 0.08}, "gap_eV": {"r²SCAN+rVV10": 4.07, "HSE06-D3(BJ)": 4.91}, "dipole_e_Å": 0.7}, {"state": "the path's start", "is": "a minimum", "energy_eV": -1.12, "lengths_Å": {"Zr112–N141": 4.04, "H142–O100": 3.11, "H104–N133": 1.72, "N141–H142": 1.01, "O100–H104": 1.01, "Zr112–N133": 2.09}, "bonded_neighbours_Å": {"O100": "H104 1.01, Si76 1.62", "H104": "O100 1.01", "Zr112": "O106 1.99, O98 2.00, N133 2.09, C117 2.50, C116 2.52, C113 2.52, C114 2.54, C115 2.54", "N133": "C134 1.46, C132 1.46, Zr112 2.09", "N141": "H143 1.01, H142 1.01, H144 1.02", "H142": "N141 1.01"}, "bader_charges_e": {"O100": -1.5, "H104": 0.62, "Zr112": 2.47, "N133": -1.25, "N141": -1.11, "H142": 0.35, "sum over the atoms from the gas": -0.01}, "gap_eV": {"r²SCAN+rVV10": 3.61, "HSE06-D3(BJ)": 4.73}, "dipole_e_Å": 0.27, "other_bonds_since_the_reactants": "O106–Zr112 and H109–N124 formed, and O106–H109 and Zr112–N124 parted"}, {"state": "saddle 1", "is": "a saddle", "energy_eV": -1.11, "lengths_Å": {"Zr112–N141": 3.48, "H142–O100": 2.95, "H104–N133": 1.72, "N141–H142": 1.01, "O100–H104": 1.01, "Zr112–N133": 2.11}, "angles_deg": {"H142–N141–Zr112": 81, "N133–Zr112–N141": 74, "N141–H142–O100": 132, "H104–O100–H142": 73, "O100–H104–N133": 175, "Zr112–N133–H104": 101}, "imaginary_wavenumber_per_cm": 40, "bonded_neighbours_Å": {"O100": "H104 1.01, Si76 1.62", "H104": "O100 1.01", "Zr112": "O106 1.99, O98 2.00, N133 2.11, C117 2.51, C116 2.52, C113 2.53, C115 2.53, C114 2.54", "N133": "C134 1.46, C132 1.47, Zr112 2.11", "N141": "H142 1.01, H143 1.01, H144 1.02", "H142": "N141 1.01"}, "bader_charges_e": {"O100": -1.51, "H104": 0.62, "Zr112": 2.48, "N133": -1.25, "N141": -1.11, "H142": 0.36}, "gap_eV": {"r²SCAN+rVV10": 3.7, "HSE06-D3(BJ)": 4.82}, "dipole_e_Å": 0.34, "other_bonds_since_the_reactants": "O106–Zr112 and H109–N124 formed, and O106–H109 and Zr112–N124 parted"}, {"state": "intermediate 1", "is": "a minimum", "energy_eV": -1.42, "lengths_Å": {"Zr112–N141": 2.43, "H142–O100": 2.68, "H104–N133": 1.71, "N141–H142": 1.02, "O100–H104": 1.02, "Zr112–N133": 2.15}, "bonded_neighbours_Å": {"O100": "H104 1.02, Si76 1.62", "H104": "O100 1.02", "Zr112": "O106 2.02, O98 2.05, N133 2.15, N141 2.43, C117 2.53, C113 2.54, C116 2.55, C114 2.56, C115 2.56", "N133": "C134 1.46, C132 1.47, Zr112 2.15", "N141": "H143 1.01, H142 1.02, H144 1.04, Zr112 2.43", "H142": "N141 1.02"}, "bader_charges_e": {"O100": -1.51, "H104": 0.61, "Zr112": 2.5, "N133": -1.23, "N141": -1.16, "H142": 0.38}, "gap_eV": {"r²SCAN+rVV10": 3.7, "HSE06-D3(BJ)": 4.68}, "dipole_e_Å": 0.67, "other_bonds_since_the_reactants": "O106–Zr112 and H109–N124 formed, and O106–H109 and Zr112–N124 parted"}, {"state": "saddle 2", "is": "a saddle", "energy_eV": -0.97, "lengths_Å": {"Zr112–N141": 2.47, "H142–O100": 3.07, "H104–N133": 1.31, "N141–H142": 1.02, "O100–H104": 1.21, "Zr112–N133": 2.29}, "angles_deg": {"H142–N141–Zr112": 99, "N133–Zr112–N141": 72, "N141–H142–O100": 139, "H104–O100–H142": 56, "O100–H104–N133": 168, "Zr112–N133–H104": 107}, "imaginary_wavenumber_per_cm": 675, "bonded_neighbours_Å": {"O100": "H104 1.21, Si76 1.59", "H104": "O100 1.21, N133 1.31", "Zr112": "O106 2.03, O98 2.04, N133 2.29, N141 2.47, N124 2.76, C117 2.54, C116 2.55, C113 2.60, C115 2.62, C114 2.64", "N133": "H104 1.31, C134 1.47, C132 1.47, Zr112 2.29", "N141": "H144 1.01, H143 1.01, H142 1.02, Zr112 2.47", "H142": "N141 1.02"}, "bader_charges_e": {"O100": -1.54, "H104": 0.57, "Zr112": 2.5, "N133": -1.18, "N141": -1.1, "H142": 0.41}, "gap_eV": {"r²SCAN+rVV10": 3.83, "HSE06-D3(BJ)": 4.8}, "dipole_e_Å": 1.15, "other_bonds_since_the_reactants": "O106–Zr112 and H109–N124 formed, and O106–H109 and Zr112–N124 parted"}, {"state": "intermediate 2", "is": "a minimum", "energy_eV": -1.07, "lengths_Å": {"Zr112–N141": 2.48, "H142–O100": 3.02, "H104–N133": 1.06, "N141–H142": 1.02, "O100–H104": 1.71, "Zr112–N133": 2.39}, "other_bonds_since_the_reactants": "O106–Zr112 and H109–N124 formed, and O106–H109 and Zr112–N124 parted"}, {"state": "intermediate 3", "is": "a minimum", "energy_eV": -0.17, "lengths_Å": {"Zr112–N141": 2.31, "H142–O100": 1.5, "H104–N133": 1.02, "N141–H142": 1.12, "O100–H104": 3.41, "Zr112–N133": 2.44}}, {"state": "saddle 3", "is": "a saddle", "energy_eV": -0.16, "lengths_Å": {"Zr112–N141": 2.28, "H142–O100": 1.37, "H104–N133": 1.02, "N141–H142": 1.18, "O100–H104": 3.4, "Zr112–N133": 2.44}, "angles_deg": {"H142–N141–Zr112": 124, "N133–Zr112–N141": 74, "N141–H142–O100": 169, "H104–O100–H142": 51, "O100–H104–N133": 118, "Zr112–N133–H104": 96}, "imaginary_wavenumber_per_cm": 154, "bonded_neighbours_Å": {"O100": "Si76 1.57", "H104": "N133 1.02", "Zr112": "O98 1.98, N124 2.13, N141 2.28, N133 2.44, C113 2.54, C114 2.55, C117 2.57, C115 2.58, C116 2.59", "N133": "H104 1.02, C134 1.48, C132 1.48, Zr112 2.44", "N141": "H144 1.02, H143 1.02, H142 1.18, Zr112 2.28", "H142": "N141 1.18"}, "bader_charges_e": {"O100": -1.57, "H104": 0.39, "Zr112": 2.44, "N133": -1.09, "N141": -1.25, "H142": 0.56}, "gap_eV": {"r²SCAN+rVV10": 3.23, "HSE06-D3(BJ)": 4.19}, "dipole_e_Å": 0.97}, {"state": "the path's end", "is": "a minimum", "energy_eV": -0.46, "lengths_Å": {"Zr112–N141": 2.12, "H142–O100": 0.98, "H104–N133": 1.02, "N141–H142": 2.01, "O100–H104": 3.79, "Zr112–N133": 2.49}, "bonded_neighbours_Å": {"O100": "H142 0.98, Si76 1.62", "H104": "N133 1.02", "Zr112": "O98 2.01, N141 2.12, N124 2.16, N133 2.49, C116 2.56, C117 2.56, C115 2.57, C113 2.57, C114 2.58", "N133": "H104 1.02, C134 1.48, C132 1.48, Zr112 2.49", "N141": "H143 1.01, H144 1.01, Zr112 2.12", "H142": "O100 0.98"}, "bader_charges_e": {"O100": -1.49, "H104": 0.38, "Zr112": 2.45, "N133": -1.08, "N141": -1.3, "H142": 0.63}, "gap_eV": {"r²SCAN+rVV10": 3.3, "HSE06-D3(BJ)": 4.28}, "dipole_e_Å": 0.57, "other_bonds_since_the_reactants": "Zr112–C132 parted"}, {"state": "the surface after the step", "is": "a minimum", "lengths_Å": {"Zr112–N141": 2.11, "H142–O100": 1.01, "N141–H142": 1.7}, "stiff_vibrations_per_cm": [1515, 2882, 3457, 3584, 3761], "bonded_neighbours_Å": {"O100": "H142 1.01, Si76 1.61", "Zr112": "O98 2.00, N124 2.05, N141 2.11, C117 2.50, C113 2.50, C116 2.54, C114 2.56, C115 2.58", "N141": "H143 1.01, H144 1.02, Zr112 2.11", "H142": "O100 1.01"}, "bader_charges_e": {"O100": -1.51, "Zr112": 2.4, "N141": -1.32, "H142": 0.63}, "gap_eV": {"r²SCAN+rVV10": 3.86, "HSE06-D3(BJ)": 4.8}, "band_edges_from_the_vacuum_eV": {"r²SCAN+rVV10": {"highest_filled": -5.3, "lowest_empty": -1.44}, "HSE06-D3(BJ)": {"highest_filled": -5.87, "lowest_empty": -1.07}}, "dipole_e_Å": 0.59}, {"state": "the leaving gas", "is": "a molecule of C₂H₇N", "lengths_Å": {"H104–N133": 1.01}, "bonded_neighbours_Å": {"H104": "N133 1.01", "N133": "H104 1.01, C132 1.45, C134 1.45"}, "bader_charges_e": {"H104": 0.34, "N133": -1.03}, "homo_lumo_gap_eV": {"r²SCAN+rVV10": 5.15, "HSE06-D3(BJ)": 5.61}}]}, "structures": {"about": "Positions in Å of the reacting groups and the atoms that hold them, with the vacuum along +z. The slab is periodic in its plane, so two bonded atoms may be printed a cell apart. The minima and saddles are r²SCAN+rVV10's.", "the path's start": "Si76 -0.48 1.10 12.36; O100 -0.29 1.80 13.80; H104 0.22 1.26 14.47; Zr112 2.94 0.23 15.17; C132 0.23 -1.02 15.57; N133 0.91 0.27 15.70; C134 0.28 1.07 16.75; H135 0.16 -1.53 16.54; H136 0.75 -1.68 14.87; H137 -0.79 -0.88 15.19; H138 0.78 2.04 16.84; H139 -0.77 1.26 16.50; H140 0.31 0.55 17.71; N141 1.90 4.05 15.95; H142 1.76 3.81 14.98; H143 1.45 4.95 16.09; H144 2.90 4.20 16.07", "saddle 1": "Si76 -0.48 1.09 12.38; O100 -0.29 1.77 13.84; H104 0.19 1.18 14.51; Zr112 2.91 0.23 15.21; C132 0.26 -1.18 15.47; N133 0.86 0.14 15.70; C134 0.17 0.78 16.81; H135 0.23 -1.77 16.39; H136 0.82 -1.75 14.72; H137 -0.77 -1.08 15.10; H138 0.62 1.76 17.01; H139 -0.89 0.92 16.57; H140 0.23 0.17 17.72; N141 2.02 3.45 16.19; H142 1.66 3.48 15.24; H143 1.50 4.16 16.70; H144 2.99 3.77 16.13", "saddle 2": "Si76 -0.48 1.15 12.42; O100 -0.18 1.74 13.87; H104 0.43 0.99 14.59; Zr112 3.18 0.26 15.39; C132 0.36 -1.13 15.25; N133 0.90 0.21 15.53; C134 0.06 0.76 16.61; H135 0.30 -1.73 16.17; H136 0.98 -1.66 14.54; H137 -0.65 -1.05 14.84; H138 0.06 1.84 16.62; H139 -0.98 0.46 16.45; H140 0.35 0.39 17.60; N141 2.47 2.25 16.67; H142 1.84 2.67 15.98; H143 1.96 2.15 17.54; H144 3.20 2.94 16.83", "saddle 3": "Si76 -0.41 1.11 12.57; O100 -0.28 1.61 14.05; H104 0.66 -1.64 14.36; Zr112 2.81 -0.89 15.88; C132 0.93 -3.49 15.13; N133 0.73 -2.04 15.30; C134 -0.58 -1.77 15.93; H135 0.91 -3.98 16.10; H136 1.89 -3.69 14.65; H137 0.14 -3.92 14.52; H138 -0.92 -0.77 15.67; H139 -1.32 -2.49 15.58; H140 -0.49 -1.86 17.02; N141 1.17 0.70 15.93; H142 0.54 1.02 14.99; H143 0.47 0.57 16.65; H144 1.61 1.60 16.13", "the path's end": "Si76 -0.41 1.07 12.44; O100 -0.29 1.64 13.95; H104 0.63 -1.98 14.55; Zr112 2.86 -1.04 15.93; C132 1.20 -3.84 15.08; N133 0.87 -2.45 15.43; C134 -0.37 -2.42 16.23; H135 1.33 -4.42 15.99; H136 2.12 -3.88 14.51; H137 0.40 -4.30 14.49; H138 -0.83 -1.44 16.17; H139 -1.09 -3.16 15.87; H140 -0.13 -2.64 17.28; N141 1.21 0.26 16.12; H142 0.32 1.17 14.56; H143 0.32 0.04 16.55; H144 1.41 1.23 16.36"}, "notes_on_the_results": {"doubts": ["Intermediate 3 lies 0.91 eV above intermediate 2. No path up to it was converged, so a higher saddle may lie there.", "By the path's start, H109–N124 formed, and O106–H109 and Zr112–N124 parted too. The equation doesn't show that, and the energies include it.", "Another proposed path, which might be lower, came to nothing in DFT. The path has a hump, at which no saddle was found.", "One of the potential's lowest adsorbed complexes reacted as DFT relaxed it, by this step or another, so there may be a way with no barrier, or a deeper well before the saddle.", "The path starts where Zr112–N124 parted already. No path up to there was converged, so a higher saddle may come first.", "The barrier counts from intermediate 1, in which a bond has already changed, and which lies 0.73 eV below the whole adsorbed gas."]}, "run_times": ["search for the lowest product with the learned potential PET-MAD and D3(BJ), 2 runs (144 to 150 atoms): 749 to 777 s each on 16 vCPUs (Intel Xeon).", "first guesses at the step's saddles with the learned potential PET-MAD and D3(BJ), 2 runs (144 to 150 atoms): 678 to 724 s each on 16 vCPUs (AMD EPYC).", "relaxations with a learned potential, and not DFT, 3 runs (134 to 144 atoms): 44 to 55 s each on one shared H100.", "checks of the proposed structures with the learned potential PET-MAD and D3(BJ), 3 runs (144 to 150 atoms): 107 to 612 s each on 8 vCPUs (AMD EPYC, Intel Xeon).", "r²SCAN+rVV10 relaxation in our DFT code, with the learned potential PET-MAD choosing the steps, 17 runs (112 to 144 atoms): 32 to 396 s each on 16 vCPUs (AMD EPYC, Intel Xeon).", "r²SCAN+rVV10 single point in our DFT code, with a search for lower electronic states, 25 runs (112 to 144 atoms): 43 to 269 s each on 16 vCPUs (AMD EPYC, AMD EPYC 9755, Intel Xeon, Intel Xeon 6975P-C).", "r²SCAN+rVV10 relaxation of a molecule in our DFT code, with the learned potential PET-MAD choosing the steps (38 atoms): 38 s on 16 vCPUs (AMD EPYC).", "r²SCAN+rVV10 single point of a molecule in our DFT code, with a search for lower electronic states (38 atoms): 39 s on 16 vCPUs (AMD EPYC).", "search for the step's paths with the learned potential PET-MAD and D3(BJ) (144 atoms): 6,984 s on 16 vCPUs (Intel Xeon).", "searches for saddles and their ends with a learned potential, and not DFT, 3 runs (144 atoms): 20 to 503 s each on one shared H100.", "turning groups about their bonds, with no energies: 3 s on 4 vCPUs (AMD EPYC).", "r²SCAN+rVV10 relaxation of a molecule in our DFT code, with the learned potential PET-MAD choosing the steps, 3 runs (4 to 10 atoms): 14 to 75 s each on 8 vCPUs (AMD EPYC, Intel Xeon).", "r²SCAN+rVV10 single point of a molecule in our DFT code, with a search for lower electronic states, 3 runs (4 to 10 atoms): 18 to 53 s each on 8 vCPUs (AMD EPYC, Intel Xeon).", "r²SCAN+rVV10 search for saddles and their ends in our DFT code, with the learned potential PET-MAD choosing the steps, 3 runs (144 atoms): 1,265 to 8,447 s each on 16 vCPUs (AMD EPYC, Intel Xeon).", "rev-vdW-DF2 single point in our DFT code, with a search for lower electronic states, 3 runs (134 to 144 atoms): 73 to 93 s each on 16 vCPUs (Intel Xeon).", "RPBE single point in our DFT code, with a search for lower electronic states, 3 runs (134 to 144 atoms): 29 to 75 s each on 16 vCPUs (AMD EPYC, Intel Xeon).", "HSE06-D3(BJ) single point in our DFT code, with a search for lower electronic states, 2 runs (134 to 144 atoms): 255 to 314 s each on 16 vCPUs (AMD EPYC).", "ωB97M-V single point in our DFT code, with a search for lower electronic states, 2 runs (134 to 144 atoms): 686 to 2,135 s each on 16 vCPUs (AMD EPYC, Intel Xeon Platinum 8488C).", "rev-vdW-DF2 single point of a molecule in our DFT code, with a search for lower electronic states, 2 runs (4 to 10 atoms): 10 to 12 s each on 8 vCPUs (AMD EPYC).", "RPBE single point of a molecule in our DFT code, with a search for lower electronic states, 2 runs (4 to 10 atoms): 6 to 9 s each on 8 vCPUs (AMD EPYC).", "HSE06-D3(BJ) single point of a molecule in our DFT code, with a search for lower electronic states, 2 runs (4 to 10 atoms): 11 to 18 s each on 8 vCPUs (AMD EPYC).", "ωB97M-V single point of a molecule in our DFT code, with a search for lower electronic states, 2 runs (4 to 10 atoms): 31 to 59 s each on 8 vCPUs (AMD EPYC).", "HSE06-D3(BJ) single point in our DFT code, with a search for lower electronic states (140 atoms): 14 s on one H200.", "ωB97M-V single point in our DFT code, with a search for lower electronic states (140 atoms): 26 s on one H200.", "rev-vdW-DF2 single points on 7 structures in our DFT code, with a search for lower electronic states (144 atoms): 448 s on 16 vCPUs (Intel Xeon).", "RPBE single points on 7 structures in our DFT code, with a search for lower electronic states (144 atoms): 260 s on 16 vCPUs (AMD EPYC).", "HSE06-D3(BJ) single points on 7 structures in our DFT code, with a search for lower electronic states (144 atoms): 2,066 s on 16 vCPUs (AMD EPYC).", "ωB97M-V single points on 7 structures in our DFT code, with a search for lower electronic states (144 atoms): 7,510 s on 16 vCPUs (Intel Xeon).", "r²SCAN+rVV10 force constants by finite differences in our DFT code, 9 runs (134 to 144 atoms): 834 to 2,183 s each on 16 vCPUs (AMD EPYC, Intel Xeon).", "r²SCAN+rVV10 force constants by finite differences in our DFT code, 2 runs (4 to 10 atoms): 44 to 160 s each on 8 vCPUs (AMD EPYC)."]}